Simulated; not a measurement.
{"formula": "La2MgIr3As4", "space_group": "P-4m2", "property": "Mössbauer parameters", "of": {"nucleus": "193Ir"}, "method": {"name": "r²SCAN", "program": "dft", "known_error": "These runs use's own PAW data, which differ from the ground state's."}, "notes": ["Spin–orbit coupling is left out, which can move the gradients at and beside Ir. In our tests it moved some heavy elements' by next to nothing, and Bi's in Bi₂Se₃ by over half."], "caution": "Some of these results are doubtful; see the notes after them.", "values": {"sites": {"Ir1": {"isomer_shift_mm_per_s": -1.2, "quadrupole_splitting_mm_per_s": -0.68, "Vzz_1e21_V_per_m2": -4.4, "asymmetry": 0, "Vzz_axis": "along c"}, "Ir2": {"isomer_shift_mm_per_s": 0.15, "quadrupole_splitting_mm_per_s": -1.41, "Vzz_1e21_V_per_m2": -8.87, "asymmetry": 0.41, "Vzz_axis": "along c (towards a neighbouring As)"}}, "mean_isomer_shift_mm_per_s": -0.3}, "structure": {"cell": {"a": 4.362, "c": 10.215}, "sites": [["La", "2g", 0, 0.5, 0.2619], ["Mg", "1a", 0, 0, 0], ["Ir", "1b", 0.5, 0.5, 0], ["Ir", "2g", 0, 0.5, 0.6114], ["As", "1c", 0.5, 0.5, 0.5], ["As", "1d", 0, 0, 0.5], ["As", "2g", 0, 0.5, 0.8562]], "relaxed_in": "r²SCAN", "starting_structure": "a calculated one from the Alexandria database"}, "ground_state": {"method": "r²SCAN", "program": "dft", "energy_above_hull_meV_per_atom": 76, "magnetic_order": "none"}, "notes_on_the_results": {"notes": ["The parameters are for atoms at rest. Velocities are for the γ ray of 73 keV. The splitting has the sign of eQVzz, for the ground level's tabulated quadrupole moment Q of +751 mb (Stone, IAEA, INDC(NDS)-0833, 2021). A site's number counts its element's sites in the structure's order.", "At Ir1, a coarser mesh of k-points changes the quadrupole splitting by 0.03 mm/s.", "By Löwdin's projections in the DFT code, Ir1's d orbitals hold 8.29 electrons, and dxy + dx²−y² − (dxz + dyz)/2 − dz² is +0.11, with z along the axis of Vzz; Ir2's d orbitals hold 8.08 electrons, and dxy + dx²−y² − (dxz + dyz)/2 − dz² is −0.13, with z along the axis of Vzz. These counts move charge from anions to cations, so they compare only between sites with like neighbours, and to about 0.03 electron. A positive imbalance makes Vzz more positive, but uneven p orbitals, which aren't counted, often outweigh it.", "The isomer shift is against Ir metal, from the density at the nucleus by a straight line that is fitted to the measured shifts of 7 sites. So few sites make the known error itself unsure, and five of them are complex ions, which we calculated in salts of our own choice."]}, "run_times": {"this_property": ["r²SCAN single point with electric field gradients (10 atoms, 2,028 k-points): 4.9 min on 4 vCPUs (Intel Xeon).", "r²SCAN single point with electric field gradients on a coarser k-mesh as a check (10 atoms, 968 k-points): 61 s on 4 vCPUs (Intel Xeon).", "r²SCAN single point (10 atoms, 432 k-points): 34 s on 4 vCPUs (AMD EPYC).", "Together these used 26 vCPU-minutes."]}}